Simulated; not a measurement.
{"series": "elimination from an adsorbed fragment, as the face changes (reaction: Ge₂H₅* → GeH* + GeH₄(g); crystal: Si; cover of the other sites: H; site's atoms: Ge and Ge)", "what_changes": "the face", "about": "These values are gathered from the members' own records, and the series may have further members that aren't given here. A pair of members is compared in the methods that have both. The methods disagree on it if two put it in opposite orders, each by more than any stated margin, and it's otherwise too close to tell if one is within that margin. Signs are counted likewise. A percentage is null where the mean size is within the margin. Agreement between methods doesn't show that they're right.", "quantities": [{"quantity": "the largest rise on the whole way from the reactants to the products, any desorption included, in eV", "methods_and_checks": ["Plane-wave PAW DFT on slabs in the DFT code, with no zero-point terms. A learned potential proposed the structures, r²SCAN+rVV10 converged them, and any other method is a single point on those. This sort of step hasn't been checked against measurements. Where 17 of our saddles' energies from the gas were set against experiments, mostly for small molecules on silicon and metals, r²SCAN+rVV10 was off by 0.38 eV on average (70% of their mean size), and too low in 16. On the same structures the error was 0.30 eV (55%) in rev-vdW-DF2, 0.28 eV (51%) in RPBE. RPBE has no dispersion term, so can put a state that dispersion binds, as it does a large adsorbed molecule, far too high. The methods' agreement is therefore also counted without it. A value “on a cluster” is a hybrid's on the slab, corrected to the named method on a cluster that is cut from it, and so isn't independent of that hybrid's."], "members": [{"member": "(001)-2×1, at the two atoms of one dimer (Ge–Ge₂H₅ and Ge–H)", "r²SCAN+rVV10": 1.66, "CCSD(T) on a cluster": 1.74, "HSE06-D3(BJ)": 1.74, "rev-vdW-DF2": 1.41, "RPBE": 1.55, "ωB97M-V": 1.71}, {"member": "(110), at two bonded surface atoms (Ge–Ge₂H₅ and Ge–H)", "r²SCAN+rVV10": 1.62, "CCSD(T) on a cluster": 1.71, "HSE06-D3(BJ)": 1.64, "rev-vdW-DF2": 1.32, "RPBE": 1.37, "ωB97M-V": 1.64}], "agreement": {"margin": 0.03, "all methods but CCSD(T) on a cluster and RPBE": {"on_each_member's_sign": {"agree": 2, "disagree": 0}, "on_each_pair's_order": {"agree": 1, "disagree": 0}}, "all methods": {"on_each_member's_sign": {"agree": 2, "disagree": 0}, "on_each_pair's_order": {"agree": 0, "disagree": 0, "too_close_to_tell": 1}}, "HSE06-D3(BJ) against r²SCAN+rVV10": {"on_each_member's_sign": {"agree": 2, "disagree": 0}, "on_each_pair's_order": {"agree": 1, "disagree": 0}, "mean_difference": 0.05, "mean_absolute_difference_as_percent_of_the_mean_size": 3.0, "mean_absolute_difference_in_changes_between_members_as_percent_of_their_mean_size": 150.0}, "rev-vdW-DF2 against r²SCAN+rVV10": {"on_each_member's_sign": {"agree": 2, "disagree": 0}, "on_each_pair's_order": {"agree": 1, "disagree": 0}, "mean_difference": -0.275, "mean_absolute_difference_as_percent_of_the_mean_size": 16.8, "mean_absolute_difference_in_changes_between_members_as_percent_of_their_mean_size": 125.0}, "ωB97M-V against r²SCAN+rVV10": {"on_each_member's_sign": {"agree": 2, "disagree": 0}, "on_each_pair's_order": {"agree": 1, "disagree": 0}, "mean_difference": 0.035, "mean_absolute_difference_as_percent_of_the_mean_size": 2.1, "mean_absolute_difference_in_changes_between_members_as_percent_of_their_mean_size": 75.0}, "CCSD(T) on a cluster against r²SCAN+rVV10": {"on_each_member's_sign": {"agree": 2, "disagree": 0}, "on_each_pair's_order": {"agree": 0, "disagree": 0, "too_close_to_tell": 1}, "mean_difference": 0.085, "mean_absolute_difference_as_percent_of_the_mean_size": 5.2, "mean_absolute_difference_in_changes_between_members_as_percent_of_their_mean_size": 25.0}, "RPBE against r²SCAN+rVV10": {"on_each_member's_sign": {"agree": 2, "disagree": 0}, "on_each_pair's_order": {"agree": 1, "disagree": 0}, "mean_difference": -0.18, "mean_absolute_difference_as_percent_of_the_mean_size": 11.0, "mean_absolute_difference_in_changes_between_members_as_percent_of_their_mean_size": 350.0}}}, {"quantity": "the reaction energy, in eV", "methods_and_checks": ["Plane-wave PAW DFT on slabs in the DFT code, with no zero-point terms. A learned potential proposed the structures, r²SCAN+rVV10 converged them, and any other method is a single point on those. This sort of step hasn't been checked against measurements. Where 17 of our saddles' energies from the gas were set against experiments, mostly for small molecules on silicon and metals, r²SCAN+rVV10 was off by 0.38 eV on average (70% of their mean size), and too low in 16. On the same structures the error was 0.30 eV (55%) in rev-vdW-DF2, 0.28 eV (51%) in RPBE. RPBE has no dispersion term, so can put a state that dispersion binds, as it does a large adsorbed molecule, far too high. The methods' agreement is therefore also counted without it. A value “on a cluster” is a hybrid's on the slab, corrected to the named method on a cluster that is cut from it, and so isn't independent of that hybrid's."], "members": [{"member": "(001)-2×1, at the two atoms of one dimer (Ge–Ge₂H₅ and Ge–H)", "r²SCAN+rVV10": 1.63, "CCSD(T) on a cluster": 1.68, "HSE06-D3(BJ)": 1.67, "rev-vdW-DF2": 1.38, "RPBE": 1.26, "ωB97M-V": 1.64}, {"member": "(110), at two bonded surface atoms (Ge–Ge₂H₅ and Ge–H)", "r²SCAN+rVV10": 1.62, "CCSD(T) on a cluster": 1.71, "HSE06-D3(BJ)": 1.64, "rev-vdW-DF2": 1.32, "RPBE": 1.06, "ωB97M-V": 1.64}], "agreement": {"margin": 0.03, "all methods but CCSD(T) on a cluster and RPBE": {"on_each_member's_sign": {"agree": 2, "disagree": 0}, "on_each_pair's_order": {"agree": 0, "disagree": 0, "too_close_to_tell": 1}}, "all methods": {"on_each_member's_sign": {"agree": 2, "disagree": 0}, "on_each_pair's_order": {"agree": 0, "disagree": 0, "too_close_to_tell": 1}}, "HSE06-D3(BJ) against r²SCAN+rVV10": {"on_each_member's_sign": {"agree": 2, "disagree": 0}, "on_each_pair's_order": {"agree": 0, "disagree": 0, "too_close_to_tell": 1}, "mean_difference": 0.03, "mean_absolute_difference_as_percent_of_the_mean_size": 1.8, "mean_absolute_difference_in_changes_between_members_as_percent_of_their_mean_size": null}, "rev-vdW-DF2 against r²SCAN+rVV10": {"on_each_member's_sign": {"agree": 2, "disagree": 0}, "on_each_pair's_order": {"agree": 0, "disagree": 0, "too_close_to_tell": 1}, "mean_difference": -0.275, "mean_absolute_difference_as_percent_of_the_mean_size": 16.9, "mean_absolute_difference_in_changes_between_members_as_percent_of_their_mean_size": null}, "ωB97M-V against r²SCAN+rVV10": {"on_each_member's_sign": {"agree": 2, "disagree": 0}, "on_each_pair's_order": {"agree": 0, "disagree": 0, "too_close_to_tell": 1}, "mean_difference": 0.015, "mean_absolute_difference_as_percent_of_the_mean_size": 0.9, "mean_absolute_difference_in_changes_between_members_as_percent_of_their_mean_size": null}, "CCSD(T) on a cluster against r²SCAN+rVV10": {"on_each_member's_sign": {"agree": 2, "disagree": 0}, "on_each_pair's_order": {"agree": 0, "disagree": 0, "too_close_to_tell": 1}, "mean_difference": 0.07, "mean_absolute_difference_as_percent_of_the_mean_size": 4.3, "mean_absolute_difference_in_changes_between_members_as_percent_of_their_mean_size": null}, "RPBE against r²SCAN+rVV10": {"on_each_member's_sign": {"agree": 2, "disagree": 0}, "on_each_pair's_order": {"agree": 0, "disagree": 0, "too_close_to_tell": 1}, "mean_difference": -0.465, "mean_absolute_difference_as_percent_of_the_mean_size": 28.6, "mean_absolute_difference_in_changes_between_members_as_percent_of_their_mean_size": null}}}]}